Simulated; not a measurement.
{"formula": "TeSe2", "space_group": "R-3m", "property": "point defect", "of": {"defect": "Sn on Te's site"}, "method": {"name": "r²SCAN+rVV10 supercell at one k-point, searched from several starting structures in PBEsol, corrected for its size, and set against HSE06's band edges", "program": "VASP 6.6.1, with our DFT code for the band edges and the permittivity, and pydefect 0.10.1 for the correction", "known_error": "This sort of defect wasn't checked systematically, but donors' levels deeper than 0.1 eV were 0.4 eV from measured ones on average, and anion vacancies' 0.6 eV; formation energies were 0.5 eV off for Schottky and Frenkel pairs, nearly all in halides, and a like calculation of neutral oxygen vacancies was 0.8 eV off."}, "notes": ["Charges from 0 to −2 were calculated, in a supercell of 48 atoms whose images lie 11.0 Å apart. There, at one mean-value k-point, away from Γ, VASP relaxed nine defect structures with PBEsol, and then, with r²SCAN+rVV10, the best at each charge that the defect held. A relaxation stops, often at its first step in the second functional, once it is predicted to gain under 4 meV more in the first or 8 meV in the second, and that gain is counted. One that runs out of steps may have up to 50 meV left. The size correction (after Kumagai and Oba) uses a static permittivity of 10 to 165 by axis, from our DFT code's perturbation theory with r²SCAN. That functional gives this crystal a direct gap of only 0.25 eV, so the permittivity is a rough one, from a coarse k-mesh that avoids the points of high symmetry.", "Only the nearest neighbours are listed, so longer bonds may be left out.", "The remaining notes are on the crystal's structure and ground state.", "The ground state's two gaps alone don't show whether spin–orbit coupling has inverted the bands.", "With spin–orbit coupling a gap in r²SCAN+rVV10 is usually too narrow, unless the bands are inverted, so it needn't be nearer the real one than the gap without."], "caution": "The crystal's structure or ground state is in some doubt; see the notes after the results.", "values": {"host_band_gap_eV": 0.41, "stable_charges": [0], "further_charges_may_be_stable": true, "transition_levels": [], "formation_energy_with_fermi_level_at_valence_band_top_eV": {"0": 0.01, "-1": 0.97, "-2": 1.76}, "formation_energy_with_fermi_level_in_mid_gap_eV": 0.01, "growth_for_these_energies": {"favours_the_defect": "most", "chemical_potentials_from_elements_at_0_K_eV": {"Sn": -1.33, "Te": -0.03}, "in_equilibrium_with": ["the phases into which the crystal would decompose, in its place", "elemental Se", "solid TeSe from the Materials Project", "solid SnSe₂ from the Materials Project"]}}, "structure": {"cell": {"a": 3.937, "c": 18.792}, "sites": [["Te", "3a", 0, 0, 0], ["Se", "6c", 0, 0, 0.2448]], "relaxed_in": "r²SCAN+rVV10", "starting_structure": "a calculated one from the Alexandria database"}, "ground_state": {"method": "r²SCAN+rVV10", "program": "our DFT code", "energy_above_hull_meV_per_atom": 19, "magnetic_order": "none"}, "notes_on_the_results": {"notes": ["Aligned by the mean electrostatic potential, HSE06's valence-band top lies 0.11 eV below r²SCAN+rVV10's, and its conduction-band bottom 0.08 eV above r²SCAN+rVV10's, whose gap is 0.22 eV with the supercell's settings. These values leave out spin–orbit coupling, which narrows the ground state's gap by 0.12 eV. Unless it is said below, a deep level stays put while those edges move, so its depth changes by that edge's shift.", "The defect is neutral at every Fermi level, with no level in the gap.", "At a charge of 0, it has 6 Se at 2.71 to 2.75 Å, where Te had 6 Se at 2.82 Å.", "These energies put the crystal 15 meV per atom above its competing phases of other formulas, which is within the functional's error, so it is taken as level with them, which narrows the chemical potentials' range or fixes them.", "No run was made at a positive charge, since the search stops where PBEsol shows no level of the defect's own for more holes, so such a state isn't ruled out.", "The remaining notes are on the crystal's structure and ground state.", "The crystal lies 19 meV per atom above another structure of this formula, one from the Materials Project in space group C2, whose strongest bonds, judged by their lengths, form chains.", "In r²SCAN+rVV10, a gap as narrow as this crystal's is often half the real one, or less."]}, "run_times": {"this_property": ["Our DFT code, r²SCAN single point, 2 runs (3 atoms): 6 s (108 k-points) and 6 s (500 k-points) on 4 vCPUs (AMD EPYC).", "Our DFT code, r²SCAN single point with band energies, 5 runs (3 atoms, 256 k-points): from 5 s (bands at 15 k-points) to 9 s (bands at 156 k-points) on 4 vCPUs (AMD EPYC), summing to 31 s.", "Our DFT code, HSE06 single point with band energies, 2 runs (3 atoms, 196 k-points, bands at 3 k-points): 26 to 27 s each on 16 vCPUs (AMD EPYC).", "Our DFT code, r²SCAN DFPT permittivity and Born charges with their ground state (3 atoms, 108 k-points): 91 s on 4 vCPUs (AMD EPYC).", "Our DFT code, r²SCAN DFPT Γ-point phonons with their ground state (3 atoms, 108 k-points): 2.6 min on 4 vCPUs (AMD EPYC).", "pydefect, finite-size charge corrections, 8 runs: 3 to 4 s each on 4 vCPUs (AMD EPYC), summing to 26 s.", "Its runs, timed or not, include those on the perfect crystal, and any on an element, but not those behind its hull of competing phases."]}}